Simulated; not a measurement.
{"series": "Core levels of the products of the adsorption of the compounds MCl3 on bare monoclinic ZrO₂(-111)", "what_changes": "the central atom M", "about": "These values are gathered from the members' own records, and the series may have further members that aren't given here. A pair of members is compared in the methods that have both. The methods disagree on it if two put it in opposite orders, each by more than any stated margin, and it's otherwise too close to tell if one is within that margin. Signs are counted likewise. A percentage is null where the mean size is within the margin. Agreement between methods doesn't show that they're right.", "quantities": [{"quantity": "shift of the named atom's line from the free molecule's, in eV", "methods_and_checks": ["Plane-wave PAW DFT in VASP 6.6.1, as the difference of total energies with and without a core hole, corrected on a surface for the hole's periodic images. Each functional takes the same structure, which r²SCAN+rVV10 in our DFT code relaxed, mostly from a learned potential's proposal. Each element's binding energies are tied to one measured line, so the functionals' agreement on their size shows little, and it's their changes between members that test them. The runs have a frozen core, and on our test molecules r²SCAN's 2p shifts of Al, Si, P and S were on average 6 to 7% larger than all-electron PySCF's, by up to 0.6 eV, and some metals' were off by as large a share or more. A small shift whose initial- and final-state parts nearly cancel can be off by a larger one. A member with unlike atoms of an element gives the sort that its note names. Unless the quantity names an element, that atom can be of another element from one member to the next, as the one that binds comes first. Outside metals each face has its own zero, its vacuum level, so a change of binding energy between faces includes that of their potentials, and spectra wouldn't show it as it stands. Members can differ in their site and coverage, and their own records have the known errors."], "members": [{"member": "AlCl3", "note": "2p3/2 of Al in AlCl2, bonded to 2 Cl, and to 2 O of the surface; counted from free AlCl3's Al bonded to 3 Cl; its sort is unchecked against measurements", "r²SCAN": -3.21, "HSE06": -3.22, "PBEsol": -3.17}, {"member": "PCl3", "note": "2p3/2 of P in Cl2P, bonded to 2 Cl, and to O of the surface; counted from free PCl3's P bonded to 3 Cl; its sort is unchecked against measurements", "r²SCAN": -1.5, "HSE06": -1.32, "PBEsol": -1.56}], "agreement": {"margin": 0.1, "all methods": {"on_each_member's_sign": {"agree": 2, "disagree": 0}, "on_each_pair's_order": {"agree": 1, "disagree": 0}}, "HSE06 against r²SCAN": {"on_each_member's_sign": {"agree": 2, "disagree": 0}, "on_each_pair's_order": {"agree": 1, "disagree": 0}, "mean_difference": 0.085, "mean_absolute_difference_as_percent_of_the_mean_size": 4.0, "mean_absolute_difference_in_changes_between_members_as_percent_of_their_mean_size": 11.1}, "PBEsol against r²SCAN": {"on_each_member's_sign": {"agree": 2, "disagree": 0}, "on_each_pair's_order": {"agree": 1, "disagree": 0}, "mean_difference": -0.01, "mean_absolute_difference_as_percent_of_the_mean_size": 2.1, "mean_absolute_difference_in_changes_between_members_as_percent_of_their_mean_size": 5.8}}}, {"quantity": "Cl 2p3/2 binding energy from the clean face's vacuum level, in eV", "methods_and_checks": ["Plane-wave PAW DFT in VASP 6.6.1, as the difference of total energies with and without a core hole, corrected on a surface for the hole's periodic images. Each functional takes the same structure, which r²SCAN+rVV10 in our DFT code relaxed, mostly from a learned potential's proposal. Each element's binding energies are tied to one measured line, so the functionals' agreement on their size shows little, and it's their changes between members that test them. The runs have a frozen core, and on our test molecules r²SCAN's 2p shifts of Al, Si, P and S were on average 6 to 7% larger than all-electron PySCF's, by up to 0.6 eV, and some metals' were off by as large a share or more. A small shift whose initial- and final-state parts nearly cancel can be off by a larger one. A member with unlike atoms of an element gives the sort that its note names. Unless the quantity names an element, that atom can be of another element from one member to the next, as the one that binds comes first. Outside metals each face has its own zero, its vacuum level, so a change of binding energy between faces includes that of their potentials, and spectra wouldn't show it as it stands. Members can differ in their site and coverage, and their own records have the known errors."], "members": [{"member": "AlCl3", "note": "2p3/2 of Cl, bonded to 2 Zr of the surface; its sort is unchecked against measurements", "r²SCAN": 203.26, "HSE06": 203.29, "PBEsol": 203.33}, {"member": "PCl3", "note": "2p3/2 of Cl, bonded to 2 Zr of the surface; its sort is unchecked against measurements", "r²SCAN": 203.26, "HSE06": 203.29, "PBEsol": 203.35}], "agreement": {"margin": 0.1, "all methods": {"on_each_member's_sign": {"agree": 2, "disagree": 0}, "on_each_pair's_order": {"agree": 0, "disagree": 0, "too_close_to_tell": 1}}, "HSE06 against r²SCAN": {"on_each_member's_sign": {"agree": 2, "disagree": 0}, "on_each_pair's_order": {"agree": 0, "disagree": 0, "too_close_to_tell": 1}, "mean_difference": 0.03, "mean_absolute_difference_as_percent_of_the_mean_size": 0.0, "mean_absolute_difference_in_changes_between_members_as_percent_of_their_mean_size": null}, "PBEsol against r²SCAN": {"on_each_member's_sign": {"agree": 2, "disagree": 0}, "on_each_pair's_order": {"agree": 0, "disagree": 0, "too_close_to_tell": 1}, "mean_difference": 0.08, "mean_absolute_difference_as_percent_of_the_mean_size": 0.0, "mean_absolute_difference_in_changes_between_members_as_percent_of_their_mean_size": null}}}, {"quantity": "shift from the substrate's own line, of a surface atom that the species has changed, in eV", "methods_and_checks": ["Plane-wave PAW DFT in VASP 6.6.1, as the difference of total energies with and without a core hole, corrected on a surface for the hole's periodic images. Each functional takes the same structure, which r²SCAN+rVV10 in our DFT code relaxed, mostly from a learned potential's proposal. Each element's binding energies are tied to one measured line, so the functionals' agreement on their size shows little, and it's their changes between members that test them. The runs have a frozen core, and on our test molecules r²SCAN's 2p shifts of Al, Si, P and S were on average 6 to 7% larger than all-electron PySCF's, by up to 0.6 eV, and some metals' were off by as large a share or more. A small shift whose initial- and final-state parts nearly cancel can be off by a larger one. A member with unlike atoms of an element gives the sort that its note names. Unless the quantity names an element, that atom can be of another element from one member to the next, as the one that binds comes first. Outside metals each face has its own zero, its vacuum level, so a change of binding energy between faces includes that of their potentials, and spectra wouldn't show it as it stands. Members can differ in their site and coverage, and their own records have the known errors."], "members": [{"member": "AlCl3", "note": "3d5/2 of surface Zr bonded to 6 O, and to Cl of the species; its sort is unchecked against measurements", "r²SCAN": 0.01, "HSE06": 0.02, "PBEsol": -0.01}, {"member": "PCl3", "note": "3d5/2 of surface Zr bonded to 6 O, and to Cl of the species; its sort is unchecked against measurements", "r²SCAN": 0.09, "HSE06": 0.09, "PBEsol": 0.07}], "agreement": {"margin": 0.1, "all methods": {"on_each_member's_sign": {"agree": 0, "disagree": 0, "too_close_to_tell": 2}, "on_each_pair's_order": {"agree": 0, "disagree": 0, "too_close_to_tell": 1}}, "HSE06 against r²SCAN": {"on_each_member's_sign": {"agree": 0, "disagree": 0, "too_close_to_tell": 2}, "on_each_pair's_order": {"agree": 0, "disagree": 0, "too_close_to_tell": 1}, "mean_difference": 0.005, "mean_absolute_difference_as_percent_of_the_mean_size": null, "mean_absolute_difference_in_changes_between_members_as_percent_of_their_mean_size": null}, "PBEsol against r²SCAN": {"on_each_member's_sign": {"agree": 0, "disagree": 0, "too_close_to_tell": 2}, "on_each_pair's_order": {"agree": 0, "disagree": 0, "too_close_to_tell": 1}, "mean_difference": -0.02, "mean_absolute_difference_as_percent_of_the_mean_size": null, "mean_absolute_difference_in_changes_between_members_as_percent_of_their_mean_size": null}}}]}